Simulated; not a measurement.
{"material": "amorphous Si₉₃O₇ at 2.376 g/cm³", "family": "covalent amorphous films", "design": {"base": "Si", "second": "O", "second_percent": 7, "third": null, "third_percent": 0, "fourth": null, "fourth_percent": 0, "packing": 101}, "nominal_atomic_percent": {"O": 7.0, "Si": 93.0}, "method": "One cell of this glass, which learned potentials quenched from the melt and DFT then relaxed. One cell's values scatter about the glass's. Springs hindered gas molecules from forming while it was hot, and where there is Si they also hinder any O from bonding to C or H. The density is an input. So fast a quench leaves far more dangling bonds than a real film has, and the composition may really crystallise or unmix. VASP then calculated the cells in r²SCAN+rVV10 at one k-point, without spin. A learned potential proposes how the ions follow a strain or a field, and directions in which it slides are pinned. That can leave one cell's modulus a fifth too high. The moduli are Voigt's averages, an upper bound. Neighbours are counted within 0.4 Å of the sum of their covalent radii but not across four-membered rings, and their means are over the atoms other than hydrogen. The mean bond length averages each kind of bond's median, and leaves out bonds to hydrogen. The formation energy is from the elements' crystals and molecules, with no correction. The electrons' responses are plain r²SCAN's. The spectrum is of independent electrons on a finer mesh, with the empty bands raised by HSE06's shift. The index is at 633 nm, from ε∞ in a finite field, with that spectrum's dispersion.", "check_against_measurements": {"summary": "Against measurements on deposited films, at their measured densities, this method's mean error, and its root-mean-square error in a change, were: Young's modulus 15% high and 31% (9 cases, and 4 with no value); index 31% high and 76% (10 cases, and 7 with no value); dielectric constant κ 4% low and 23% (13 cases, and 1 with no value). Over amorphous materials of all sorts, they were 1% high and 2% for 50 bond lengths, and 1% high and 13% for 53 coordination numbers. The index did no better than predicting no change. No formation energy or thermal conductivity was compared.", "properties": {"Young's modulus": {"bar": "missed, with an error in a change of 31%, against a bar of 22% and 143% for predicting no change", "least_change_taken_as_resolved": "37%"}, "dielectric constant κ": {"bar": "missed, with an error in a change of 23%, against a bar of 15% and 40% for predicting no change", "least_change_taken_as_resolved": "27%"}, "mean bond length": {"bar": "missed, with an error in a change of 2.7% among films, against a bar of 2% and 22% for predicting no change", "least_change_taken_as_resolved": "4%"}, "mean coordination number": {"bar": "missed, with an error in a change of 13% (15% among films), against a bar of 10% and 69% for predicting no change", "least_change_taken_as_resolved": "17%"}}, "failed": {"refractive index": "an error in a change of 76%, against a bar of 3.5% and 18% for predicting no change"}}, "atoms_in_the_cell": {"O": 7, "Si": 93}, "density_g_per_cm3": 2.376, "youngs_modulus_gpa": 118.181, "mean_coordination": 3.86, "mean_bond_length_angstrom": 2.296, "formation_energy_ev_per_atom": -0.026, "pressure_gpa": 1.794, "static_dielectric_constant": 14.448, "refractive_index": 4.205, "bulk_modulus_gpa": 78.833, "shear_modulus_gpa": 47.267, "electronic_dielectric_constant": 13.516, "hse06_gap_between_levels_at_gamma_ev": 1.1, "failures": [], "structure_from_the_learned_potential": {"cubic_cell_side_angstrom": 12.394, "positions_angstrom": {"O": [[4.445, 3.677, 1.508], [2.915, 3.278, 11.796], [3.833, 2.809, 9.333], [7.309, 0.852, 1.374], [1.943, 4.521, 9.626], [5.18, 4.554, 11.551], [1.485, 1.888, 10.211]], "Si": [[9.377, 10.134, 0.522], [0.636, 7.657, 9.424], [10.427, 6.748, 0.273], [9.009, 1.169, 6.273], [0.858, 6.45, 5.369], [3.693, 4.912, 4.761], [7.822, 11.626, 5.959], [12.336, 4.967, 6.878], [9.298, 4.119, 3.482], [1.147, 5.511, 1.608], [1.163, 3.02, 6.439], [0.475, 9.076, 2.452], [11.839, 6.966, 2.12], [11.877, 8.363, 5.584], [6.035, 5.868, 11.007], [6.97, 3.178, 8.486], [2.556, 7.699, 10.815], [3.398, 11.637, 10.166], [11.096, 10.816, 7.766], [8.95, 7.946, 9.954], [11.578, 12.207, 3.962], [2.689, 11.71, 4.722], [7.698, 9.116, 11.65], [6.365, 10.762, 10.622], [5.174, 0.314, 11.323], [4.415, 0.902, 5.294], [11.435, 10.138, 11.727], [11.149, 4.442, 9.973], [7.203, 10.979, 3.766], [7.872, 4.438, 6.748], [0.711, 2.82, 4.191], [8.024, 2.898, 5.015], [0.141, 1.402, 7.693], [8.153, 11.713, 9.44], [8.328, 6.619, 1.391], [3.073, 6.645, 6.169], [10.67, 0.882, 2.024], [3.903, 4.348, 0.123], [1.442, 0.388, 9.437], [2.745, 9.83, 11.699], [10.669, 4.471, 12.174], [4.665, 3.552, 8.112], [4.169, 10.703, 8.161], [8.562, 7.654, 3.496], [5.19, 6.135, 3.44], [4.588, 7.223, 9.743], [3.551, 2.959, 6.147], [7.623, 8.35, 8.057], [3.517, 8.725, 5.202], [9.387, 5.738, 9.314], [11.293, 9.943, 3.868], [4.573, 5.959, 7.831], [6.23, 0.383, 2.513], [12.339, 3.62, 1.042], [11.169, 2.952, 2.939], [6.522, 7.41, 0.266], [9.969, 5.448, 7.048], [2.454, 10.244, 6.641], [1.919, 0.092, 1.323], [2.575, 9.705, 3.331], [8.628, 3.382, 12.154], [7.694, 4.472, 10.234], [6.71, 6.489, 6.85], [11.157, 0.255, 6.228], [3.918, 9.779, 1.398], [8.576, 1.476, 8.527], [10.404, 6.181, 3.889], [4.589, 7.517, 1.565], [11.903, 11.506, 9.876], [8.703, 1.188, 0.614], [9.125, 9.851, 2.893], [1.651, 4.906, 3.738], [5.641, 9.157, 9.055], [5.579, 11.633, 6.543], [11.135, 8.075, 10.795], [0.921, 10.423, 0.622], [0.451, 9.253, 7.511], [4.4, 12.082, 1.09], [0.623, 5.352, 9.045], [8.813, 10.291, 7.619], [9.285, 12.014, 11.476], [5.703, 4.012, 2.548], [6.593, 7.477, 4.753], [0.107, 1.358, 0.495], [5.676, 9.669, 5.038], [1.281, 0.648, 3.514], [9.771, 7.427, 5.8], [7.852, 4.375, 1.677], [2.527, 3.127, 10.229], [5.999, 2.15, 3.988], [11.14, 0.956, 11.026], [10.775, 2.279, 9.16], [2.87, 6.398, 0.373]]}}, "structure_relaxed_by_dft": {"cubic_cell_side_angstrom": 12.394, "positions_angstrom": {"O": [[4.409, 3.704, 1.565], [2.927, 3.287, 11.804], [3.854, 2.819, 9.354], [7.27, 1.025, 1.409], [1.939, 4.507, 9.627], [5.221, 4.553, 11.628], [1.509, 1.873, 10.215]], "Si": [[9.444, 10.155, 0.464], [0.653, 7.632, 9.397], [10.417, 6.761, 0.24], [9.033, 1.162, 6.243], [0.9, 6.486, 5.387], [3.663, 4.967, 4.807], [7.814, 11.637, 5.923], [12.32, 5.001, 6.886], [9.29, 4.02, 3.445], [1.166, 5.468, 1.58], [1.135, 3.038, 6.441], [0.47, 9.05, 2.416], [11.861, 6.942, 2.056], [11.917, 8.384, 5.521], [6.082, 5.874, 11.114], [6.971, 3.177, 8.493], [2.567, 7.698, 10.811], [3.419, 11.624, 10.186], [11.088, 10.804, 7.763], [8.958, 7.965, 9.966], [11.576, 12.214, 3.927], [2.645, 11.696, 4.742], [7.711, 9.119, 11.675], [6.387, 10.752, 10.608], [5.215, 0.326, 11.315], [4.38, 0.891, 5.367], [11.503, 10.103, 11.703], [11.126, 4.413, 9.948], [7.186, 11.012, 3.719], [7.849, 4.405, 6.725], [0.733, 2.829, 4.177], [7.986, 2.859, 5.003], [0.129, 1.399, 7.689], [8.148, 11.697, 9.39], [8.395, 6.603, 1.51], [3.087, 6.673, 6.257], [10.659, 0.862, 1.978], [3.904, 4.353, 0.153], [1.443, 0.37, 9.441], [2.81, 9.823, 11.689], [10.651, 4.473, 12.165], [4.676, 3.546, 8.124], [4.151, 10.678, 8.181], [8.517, 7.79, 3.638], [5.169, 6.14, 3.461], [4.635, 7.218, 9.83], [3.528, 2.987, 6.16], [7.629, 8.354, 8.07], [3.478, 8.734, 5.229], [9.403, 5.771, 9.294], [11.302, 9.946, 3.833], [4.597, 5.958, 7.908], [6.206, 0.419, 2.489], [12.34, 3.583, 1.014], [11.191, 2.915, 2.924], [6.582, 7.431, 0.382], [9.943, 5.395, 7.032], [2.414, 10.257, 6.669], [1.938, 0.074, 1.308], [2.549, 9.679, 3.343], [8.599, 3.422, 12.118], [7.707, 4.514, 10.207], [6.714, 6.476, 6.869], [11.177, 0.241, 6.209], [3.919, 9.785, 1.426], [8.554, 1.465, 8.501], [10.34, 6.111, 3.724], [4.592, 7.529, 1.589], [11.917, 11.479, 9.871], [8.649, 1.243, 0.585], [9.128, 9.926, 2.843], [1.648, 4.929, 3.736], [5.64, 9.147, 9.067], [5.582, 11.646, 6.604], [11.164, 8.072, 10.763], [0.972, 10.376, 0.594], [0.428, 9.236, 7.498], [4.399, 12.084, 1.082], [0.611, 5.33, 9.064], [8.814, 10.273, 7.552], [9.207, 12.062, 11.48], [5.702, 4.012, 2.572], [6.503, 7.518, 4.808], [0.105, 1.312, 0.466], [5.607, 9.748, 5.014], [1.296, 0.662, 3.489], [9.881, 7.303, 5.653], [7.834, 4.359, 1.664], [2.537, 3.12, 10.24], [5.941, 2.127, 4.011], [11.121, 0.907, 11.022], [10.763, 2.231, 9.159], [2.876, 6.417, 0.374]]}}, "run_times": ["melt and quenches on learned NEPs in LAMMPS, and an anneal on PET-MAD-S 1.6, 6 runs (100 atoms): 2,596 to 4,026 s each on 4 vCPUs (AMD EPYC).", "r²SCAN+rVV10 relaxation in VASP, 6 runs (100 atoms): 386 to 3,046 s each on 16 vCPUs (AMD EPYC, Intel Xeon).", "r²SCAN response to a field in VASP, 4 runs (100 atoms): 1,372 to 2,718 s each on 16 vCPUs (AMD EPYC).", "r²SCAN+rVV10 force constants in VASP, 4 runs (100 atoms): 910 to 1,575 s each on 16 vCPUs (AMD EPYC).", "r²SCAN+rVV10 elastic constants in VASP, 6 runs (100 atoms): 1,148 to 1,793 s each on 16 vCPUs (AMD EPYC, Intel Xeon).", "HSE06 levels in VASP, 4 runs (100 atoms): 149 to 424 s each on 16 vCPUs (AMD EPYC).", "r²SCAN optical spectrum in VASP, 4 runs (100 atoms): 818 to 1,618 s each on 16 vCPUs (AMD EPYC, Intel Xeon)."]}